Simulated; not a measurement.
{"title": "A matched pair for the selective deposition of HfO₂: Hf(NMe₂)₄, with BuSH as the inhibitor, on W(110) and on bare HfO₂", "precursor": "Hf(NMe₂)₄ [tetrakis(dimethylamido)hafnium]", "inhibitor": "BuSH [butanethiol]", "co-reactant": "H₂O [water]", "series": ["Selective deposition: Hf(NMe₂)₄ [tetrakis(dimethylamido)hafnium], after BuSH [butanethiol], on two surfaces. The first is bare W(110), and the second is each member in turn"], "method": "Plane-wave PAW DFT, on periodic slabs. Learned potentials quenched any glass and proposed the poses and paths, and r²SCAN+rVV10 refined the lowest, so it gives the structures, bond lengths and charges. The other functionals' energies are single points on those structures, with hybrids only where the slab has a gap. A lower pose or path may exist, and only a few sorts of first reaction were searched. On a layer those were up to three sorts at what is left of the surface, and one attack on the inhibitor.", "known_errors": "Such calculations failed our test of whether they predict a measured selectivity. A kinetic rule, which we fixed beforehand, turned their energies into a call of growth on one surface, on the other, or with no selectivity. It was right for 22 of 50 published cases (44%), where always saying “no selectivity” is right for 25. Of the 25 selective cases it got 6 and had 3 backwards, and it called 9 of the other 25 selective. Where all the functionals agreed it was right for 19 of 38. On 24 further cases it got 11, as does that same guess. This tests the slabs, the energies and that rule together, and says nothing of any one energy's accuracy. The simpler comparisons of rates that are given here weren't tested themselves, and neither they nor the methods' agreement should be read as a forecast of whether or where a film grows. Each surface is one small, ideal patch, which is taken to stay as it is. A rate is that of the most reactive site that was found, however scarce, so a face with few such sites can seem as reactive as one with many. Steps, grain boundaries, dirt, later reactions, the precursor's decomposition in the gas and the growth of nuclei are left out, so a ratio of first steps' rates isn't a film's selectivity. This method's transition states missed our check against measurements: r²SCAN+rVV10 put 18 of 19, mostly of small molecules on silicon and metals, lower against the gas than experiments do, and was off by 0.38 eV on average (76% of their mean size, or 3.7 decades in a rate at 250 °C), and rev-vdW-DF2 by 0.30 eV (59%). A second check judged r²SCAN+rVV10's mean errors by pass marks that we fixed beforehand. Its measurements are mostly of small molecules, and its desorptions mostly of weakly bound ones, near 200 K. The 55 free-energy barriers to desorption from metals were 22% off, mostly too high, which passes, but is no better than guessing one value for all (rev-vdW-DF2 was 30% off, mostly too low, and misses). Without Au and Ag r²SCAN+rVV10's error is 32%, which would miss. The 31 on bare oxides and graphite were 18% off, which passes (rev-vdW-DF2 was 29% off, and misses). The 20 prefactors of desorption were 1.5 decades off, mostly too high, which only just passes, but is no better than guessing one value for all. The 16 free-energy barriers to a first reaction on metals were 26% off, mostly too low, which misses (rev-vdW-DF2 was 26% off, mostly too low, and misses). The 14 free-energy barriers to a layer's decomposition on metals were 51% off, mostly too high, which misses, and is no better than guessing one value for all (rev-vdW-DF2 was 50% off, and misses). The worst was four times too high, in a perfect layer that left its fragments no free site, and 3 more layers gave no value. The 10 chances that a precursor reacts at a collision were 4.2 decades off, too high in 8, which misses, and is no better than guessing one value for all (rev-vdW-DF2 was 4.0 decades off, too high in 8, and misses). About half of those references are our estimates from the dose that saturates a face, whereas the calculation is for its best site. The 12 chances that H₂ or CH₄ reacts at a collision with a metal were 1.6 decades off, too high in 12, which passes (rev-vdW-DF2 was 1.0 decades off, too high in 10, and passes). The 43 full layers' densities were 27% off, which misses. On metals the outcome was right for 42 of 43 molecules that react on heating, and 18 of 27 that leave whole, which misses. Another 5 of its slowest cases hadn't ended. No rate was checked for a precursor of Mo, Ru or Hf, on a native oxide, or for any precursor on a layer.", "definitions": "Energies are electronic ones, in eV, with no zero-point term. A binding energy, a top and a reaction energy count from the surface and the molecule apart, and are negative where they lie lower. A reaction's top is its highest saddle, or what stands in for one, and its products may lie higher still. Its barrier is that top above the whole molecule's bound state, as it's given. No barrier was searched between that state and the gas or a path's start, so the desorption barrier is taken as the binding's size. A reaction's values are those of the site where its path was followed, and its product may lie lower at another. A table of the fastest reaction's rates takes each method's own fastest at each temperature. But on a layer each reaction's way in from the gas was followed too, and gives the top where it's the harder step. A layer's loss counts from the intact layer, with any co-reactant apart. It's that of one of the better-held molecules, so a weaker one may go sooner, and the last ones later. A method that has no value for it is given r²SCAN+rVV10's in the fates. Those and the uptakes are a freshly dosed layer's, before any co-reactant. A star marks what is bound to the surface, and ·H a molecule or ligand that has taken up a hydrogen.", "rates": {"about": "Rates are by transition-state theory, from each named method's energies on r²SCAN+rVV10's structures, with a value for each temperature. The spread is the range of the methods' logarithms. rev-vdW-DF2 and optB88-vdW are close kin, so their agreement shows little. Gases are ideal, with their translation, rigid rotation, symmetry number and spin. Calculated vibrations are r²SCAN+rVV10's harmonic ones, of the whole molecule and of the surface's light atoms that it engages. A small imaginary one counts as real, and any under 50 cm⁻¹ is raised to that. Estimated vibrations come from a rule of ours, which turns a gas's rigid motions into soft vibrations and is fitted to calculated ones, so their prefactors are only typical ones. On 919 calculated states, most of them outside that fit, it misses the free energy's thermal part by 12% on average (about 13-fold in a rate at 280 °C), and by far more with bulky ligands, so it's shifted to match a like calculated state where there is one. For a bulky precursor that is bonded or reacting on an insulator's layer, that shift instead comes from fits of ours to how tightly its structure is held, made on about 4,000 calculated states. With each face left out in turn, they miss those states' thermal part by 5% on average (about threefold in a rate at 250 °C). They're less sure in the most crowded states, and at a top that is no saddle. On a conductor's layer the same fits are used, and are less sure, since they were made on insulators. They're corrected there by half of their mean miss on the clean face, for that precursor or else for others. Every site is taken to cover 0.2 nm², to match the calculated one, to ignore its neighbours and to trap each molecule that strikes it while it's empty. Desorption follows from that by detailed balance. “At once” marks a constant over kT/h, about 10¹³ s⁻¹, where this theory fails and no spread is given. A reaction's rate is how fast an unreacted site is converted for good, if that were its only reaction. A product can fall back until its by-product leaves, or until a further step uses it up, which is assumed to take a second. Only the time that a site spends unreacted is counted, so a rate can exceed that step's. A reaction with no barrier, whose product lies below the bound molecule, is taken straight from the gas, with no wait as that molecule, so its rate is an upper limit. A layer's group that leaves as a molecule counts as lost only once it's in the gas. An H atom that splits off an arriving molecule on a metal is assumed not to return. The rate includes the wait for a molecule, so it can't exceed the collisions, and methods that all reach that limit may still differ on the barrier. Tunnelling, other conformers and a weakly bound molecule's free gliding are left out, so the spread isn't the whole error. These are single steps on an ideal face, and not rates of growth.", "celsius": [150, 250, 350], "pressures_Pa": {"precursor": 10, "inhibitor": 100, "co-reactant": 100}}, "surfaces": {"W(110)": {"is": "bare W(110)", "work_function_eV": {"r²SCAN+rVV10": 4.99}}, "bare HfO₂": {"is": "bare amorphous HfO₂", "note": "This is one patch of 1.2 nm² of one glass, whose sites differ from each other and from other patches'.", "slab's_band_edges_from_the_vacuum_eV": {"r²SCAN+rVV10": {"highest_filled": -7.09, "lowest_empty": -2.8}, "HSE06-D3(BJ)": {"highest_filled": -7.79, "lowest_empty": -2.43}}}}, "precursor_on_the_clean_surfaces": {"W(110)": {"cell": "1.13 nm², 64 atoms before the gas, 3×3 k-points and 510 eV", "whole_molecule": {"held_by": "3 bonds between its Hf and the face's W and 3 bonds between its N and the face's W", "shortest_distances_Å": {"its Hf to the face's W": 2.97, "its N to the face's W": 2.3}, "its_most_stretched_bond": "Hf–N, by 7%", "bader_charge_of_the_bound_molecule_e": -0.37, "binding_energy_eV": {"r²SCAN+rVV10": -4.02, "rev-vdW-DF2": -3.41, "optB88-vdW": -3.36, "spread": "0.66 eV (16%)"}, "vibrations": "calculated", "desorption": {"log10_prefactor_per_second_at_250_C": 23.8, "log10_rate_constant_per_second": {"r²SCAN+rVV10": [-23.7, -14.6, -8.5], "rev-vdW-DF2": [-16.6, -8.8, -3.6], "optB88-vdW": [-15.9, -8.3, -3.2], "spread": [7.8, 6.3, 5.3]}}}, "fastest_reaction_by_r²SCAN+rVV10_at_250_C": {"equation": "Hf(NMe₂)₄ → C₈H₂₃HfN₄* + H*, by C–H scission", "sort": "scission of one of its C–H bonds", "lengths_at_its_top_Å": {"C–H, parting": 1.48}, "bader_charge_of_the_gas's_atoms_at_its_end_e": -1.24, "reaction_energy_eV": {"r²SCAN+rVV10": -4.89, "rev-vdW-DF2": -4.13, "optB88-vdW": -3.96, "spread": "0.93 eV (19%)"}, "vibrations": "calculated", "log10_prefactor_per_second_at_250_C": 13.2}, "other_reactions": [{"equation": "Hf(NMe₂)₄ → Hf(NMe₂)₃* + NMe₂*", "doubts": ["Some of these results are doubtful; see the notes after them."], "r²SCAN+rVV10": {"reaction_energy_eV": -4.24}, "notes_on_the_results": {"doubts": ["At 250 °C its product mostly falls back.", "One of its bonds parts where no saddle was located, so its saddle is that of another stage."]}}]}, "bare HfO₂": {"cell": "1.19 nm², 93 atoms before the gas, 1×1 k-points and 540 eV", "doubts": ["Some of these results are doubtful; see the notes after them."], "whole_molecule": {"held_by": "1 bond between its Hf and the face's O and 2 bonds between its N and the face's Hf", "shortest_distances_Å": {"its Hf to the face's O": 1.99, "its N to the face's Hf": 2.22}, "its_most_stretched_bond": "Hf–N, by 22%", "bader_charge_of_the_bound_molecule_e": 0.11, "binding_energy_eV": {"r²SCAN+rVV10": -3.91, "rev-vdW-DF2": -3.29, "optB88-vdW": -3.69, "HSE06-D3(BJ)": -4.06, "ωB97M-V": -4.16, "spread": "0.87 eV (22%)"}, "vibrations": "calculated", "desorption": {"log10_prefactor_per_second_at_250_C": 23.3, "log10_rate_constant_per_second": {"r²SCAN+rVV10": [-21.4, -12.9, -7.1], "rev-vdW-DF2": [-14.1, -6.9, -2.1], "optB88-vdW": [-18.7, -10.7, -5.2], "HSE06-D3(BJ)": [-23.1, -14.2, -8.2], "ωB97M-V": [-24.4, -15.2, -9.1], "spread": [10.3, 8.3, 7.0]}}}, "fastest_reaction_by_r²SCAN+rVV10_at_250_C": {"equation": "Hf(NMe₂)₄ → Hf(NMe₂)₃* + NMe₂*", "doubts": ["Some of these results are doubtful; see the notes after them."], "sort": "scission of its Hf–NMe₂ bond", "lengths_at_its_top_Å": {"Hf–N, parting": 3.09, "Hf–O, forming": 1.96, "N–Hf, forming": 2.13}, "bader_charge_of_the_gas's_atoms_at_its_end_e": 0.12, "reaction_energy_eV": {"r²SCAN+rVV10": -4.5, "rev-vdW-DF2": -3.88, "optB88-vdW": -4.3, "HSE06-D3(BJ)": -4.69, "ωB97M-V": -4.81, "spread": "0.93 eV (21%)"}, "vibrations": "calculated", "log10_prefactor_per_second_at_250_C": 13.4, "notes_on_the_results": {"doubts": ["Its reaction energy is that of a lower form of the product, to which no way was calculated."]}}, "notes_on_the_results": {"doubts": ["The bound molecule has a bond far longer than in the gas (Hf–N, by 22%), so it's only loosely called whole."]}}}, "inhibitor_on_the_clean_surfaces": {"W(110)": {"cell": "1.13 nm², 64 atoms before the gas, 3×3 k-points and 510 eV", "whole_molecule": {"held_by": "2 bonds between its S and the face's W", "shortest_distances_Å": {"its S to the face's W": 2.42}, "bader_charge_of_the_bound_molecule_e": -0.22, "binding_energy_eV": {"r²SCAN+rVV10": -2.16, "rev-vdW-DF2": -1.87, "optB88-vdW": -1.83, "spread": "0.33 eV (15%)"}, "vibrations": "calculated", "desorption": {"log10_prefactor_per_second_at_250_C": 18.3, "log10_rate_constant_per_second": {"r²SCAN+rVV10": [-6.5, -1.8, 1.4], "rev-vdW-DF2": [-3.0, 1.1, 3.8], "optB88-vdW": [-2.5, 1.5, 4.2], "spread": [4.0, 3.3, 2.8]}}}, "fastest_reaction_by_r²SCAN+rVV10_at_250_C": {"equation": "BuSH → SBu* + H*, by S–H scission", "doubts": ["Some of these results are doubtful; see the notes after them."], "sort": "scission of its S–H bond", "bader_charge_of_the_gas's_atoms_at_its_end_e": -1.09, "reaction_energy_eV": {"r²SCAN+rVV10": -3.86, "rev-vdW-DF2": -3.41, "optB88-vdW": -3.32, "spread": "0.54 eV (14%)"}, "vibrations": "calculated", "notes_on_the_results": {"doubts": ["No barrier was found on the path to its product, so its rate is an upper limit."]}}, "other_reactions": [{"equation": "BuSH → C₄H₉* + S* + H*, in which further bonds part too", "doubts": ["Some of these results are doubtful; see the notes after them."], "r²SCAN+rVV10": {"reaction_energy_eV": -5.55}, "notes_on_the_results": {"doubts": ["Bonds other than its own changed too, and the energies include that.", "A path with a saddle 0.62 eV lower was passed over, for its poorer product or its other stages.", "Its reaction energy is that of a lower form of the product, to which no way was calculated."]}}]}, "bare HfO₂": {"cell": "1.19 nm², 93 atoms before the gas, 1×1 k-points and 540 eV", "whole_molecule": {"held_by": "1 bond between its S and the face's Hf and 1 hydrogen bond between its H and the face's O", "shortest_distances_Å": {"its S to the face's Hf": 2.67, "its H to the face's O": 1.8}, "its_most_stretched_bond": "S–H, by 4%", "bader_charge_of_the_bound_molecule_e": 0.07, "binding_energy_eV": {"r²SCAN+rVV10": -1.7, "rev-vdW-DF2": -1.48, "optB88-vdW": -1.66, "HSE06-D3(BJ)": -1.81, "ωB97M-V": -1.67, "spread": "0.33 eV (19%)"}, "vibrations": "calculated", "desorption": {"log10_prefactor_per_second_at_250_C": 18.3, "log10_rate_constant_per_second": {"r²SCAN+rVV10": [-1.0, 2.7, 5.2], "rev-vdW-DF2": [1.8, 5.0, 7.1], "optB88-vdW": [-0.4, 3.2, 5.6], "HSE06-D3(BJ)": [-2.3, 1.7, 4.3], "ωB97M-V": [-0.5, 3.1, 5.5], "spread": [4.1, 3.3, 2.8]}}}, "fastest_reaction_by_r²SCAN+rVV10_at_250_C": {"equation": "BuSH → SBu* + H*, by S–H scission", "doubts": ["Some of these results are doubtful; see the notes after them."], "sort": "scission of its S–H bond", "bader_charge_of_the_gas's_atoms_at_its_end_e": 0.04, "reaction_energy_eV": {"r²SCAN+rVV10": -2.28, "rev-vdW-DF2": -1.95, "optB88-vdW": -2.11, "HSE06-D3(BJ)": -2.47, "ωB97M-V": -2.32, "spread": "0.52 eV (23%)"}, "vibrations": "calculated", "notes_on_the_results": {"doubts": ["No barrier was found on the path to its product, so its rate is an upper limit.", "Its reaction energy is that of a lower form of the product, to which no way was calculated."]}}}}, "inhibitor_layers": {"W(110)": {"form": "a layer of C₄H₉S from BuSH, held by S–W bonds (BuSH → C₄H₉S* + ½ H₂)", "molecules_in_the_cell": 9, "molecules_per_nm2": 6.1, "height_Å": 8.1, "bonds_to_the_face": {"S–W": {"for_each_molecule": 2.9, "mean_Å": 2.48}}, "share_of_the_face_hidden_from_above": 0.99, "widest_opening_from_above_Å": 0.4, "widest_opening_with_one_missing_Å": 3.0, "energy_of_adding_the_first_eV": {"r²SCAN+rVV10": -2.84, "rev-vdW-DF2": -2.58, "optB88-vdW": -2.56, "spread": "0.28 eV (10%)"}, "loss_by_heat": {"equation": "C₄H₉S* → C₄H₉* + S*", "doubts": ["Some of these results are doubtful; see the notes after them."], "vibrations": "calculated and estimated", "notes_on_the_results": {"doubts": ["By r²SCAN+rVV10 at 250 °C its product mostly falls back, so its rate of crossing is an upper limit on its decomposing by this path.", "In C₄H₉S* → C₄H₉* + S* nothing was followed to the gas. Its products were reached by no joined path, and may still lie far above their lowest places. So the molecule may decompose nearly as fast as it crosses that top.", "Its reaction energy is that of a lower form of the product, to which no way was calculated.", "The layer is crowded, in that its weakest molecule gains 0.6 eV less than a lone one in r²SCAN+rVV10. Any one molecule's loss can relieve that, so a fast loss may only thin the layer."]}}, "loss_by_H₂O": {"equation": "C₄H₉S* + H₂O → BuSH + OH*", "doubts": ["Some of these results are doubtful; see the notes after them."], "note": "In r²SCAN+rVV10 its top is crossed far faster than this, and the rate is set by the escape of what leaves.", "vibrations": "calculated", "notes_on_the_results": {"doubts": ["This is of H₂O's binding. The face has rearranged under the bound molecule, in that 1 of its W–S bonds parted. The binding includes that, and no barrier to it was searched for.", "The layer is crowded, in that its weakest molecule gains 0.6 eV less than a lone one in r²SCAN+rVV10. Any one molecule's loss can relieve that, so a fast loss may only thin the layer."]}}}, "bare HfO₂": {"form": "a layer of C₄H₉S and H from BuSH, held by S–Hf bonds (BuSH → C₄H₉S* + H*)", "doubts": ["Some of these results are doubtful; see the notes after them."], "molecules_in_the_cell": 1, "molecules_per_nm2": 0.8, "height_Å": 3.4, "bonds_to_the_face": {"S–Hf": {"for_each_molecule": 1.0, "mean_Å": 2.49}}, "share_of_the_face_hidden_from_above": 0.33, "widest_opening_from_above_Å": 7.6, "face's_protons_left_in_the_cell": {"O–H": 1}, "energy_of_adding_the_first_eV": {"r²SCAN+rVV10": -2.28, "rev-vdW-DF2": -1.95, "optB88-vdW": -2.11, "HSE06-D3(BJ)": -2.47, "ωB97M-V": -2.32, "spread": "0.52 eV (23%)"}, "loss_by_heat": {"equation": "C₄H₉S* → C₄H₈ + S* + H*", "reaction_energy_with_the_by_product_in_the_gas_eV": {"r²SCAN+rVV10": 1.32, "rev-vdW-DF2": 1.25, "optB88-vdW": 1.36, "HSE06-D3(BJ)": 1.41, "ωB97M-V": 1.25, "spread": "0.16 eV (12%)"}, "vibrations": "calculated"}, "notes_on_the_results": {"doubts": ["The layer that we call full hides 33% of the face, not counting the face's own groups, and has an opening 7.6 Å wide. One more molecule can be added, and only our criterion on its energy stops the layer there."]}}}, "precursor_on_a_full_layer": {"W(110)": {"note": "These take the layer as given, though r²SCAN+rVV10 doesn't show it to stay at 150 or 250 or 350 °C.", "cell": "1.48 nm², with 210 atoms in the slab and its layer, 2×2 k-points and a cutoff of 510 eV", "whole_molecule": {"held_by": "no bond or hydrogen bond, going by distances", "shortest_distances_Å": {"its H to an inhibitor's H": 2.23}, "height_of_its_Hf_above_the_undisturbed_layer's_highest_heavy_atom_Å": 4.3, "bader_charge_of_the_bound_molecule_e": 0.01, "binding_energy_eV": {"r²SCAN+rVV10": -0.49, "rev-vdW-DF2": -0.42, "optB88-vdW": -0.67, "spread": "0.25 eV (51%)"}, "vibrations": "estimated", "desorption": {"log10_rate_constant_per_second": {"r²SCAN+rVV10": ["at once", "at once", "at once"], "rev-vdW-DF2": ["at once", "at once", "at once"], "optB88-vdW": [12.4, "at once", "at once"]}}}}, "bare HfO₂": {"note": "These take the layer as given, though r²SCAN+rVV10 doesn't show it to stay at 350 °C.", "cell": "1.19 nm², with 108 atoms in the slab and its layer, 1×1 k-points and a cutoff of 540 eV", "whole_molecule": {"held_by": "bonding of its N to the face's Hf and bonding of its Hf to the face's O", "shortest_distances_Å": {"its N to the face's Hf": 2.28, "its Hf to the face's O": 2.21}, "height_of_its_Hf_above_the_undisturbed_layer's_highest_heavy_atom_Å": -0.4, "bader_charge_of_the_bound_molecule_e": 0.13, "binding_energy_eV": {"r²SCAN+rVV10": -3.26, "rev-vdW-DF2": -2.65, "optB88-vdW": -3.09, "HSE06-D3(BJ)": -3.34, "ωB97M-V": -3.61, "spread": "0.96 eV (29%)"}, "vibrations": "estimated", "desorption": {"log10_prefactor_per_second_at_250_C": 24.5, "log10_rate_constant_per_second": {"r²SCAN+rVV10": [-12.5, -5.4, -0.6], "rev-vdW-DF2": [-5.3, 0.4, 4.3], "optB88-vdW": [-10.5, -3.8, 0.7], "HSE06-D3(BJ)": [-13.4, -6.2, -1.3], "ωB97M-V": [-16.6, -8.8, -3.4], "spread": [11.3, 9.2, 7.7]}}}, "fastest_reaction_by_r²SCAN+rVV10_at_250_C": {"doubts": ["Some of these results are doubtful; see the notes after them."], "sort": "scission of its Hf–NMe₂ bond", "lengths_at_its_top_Å": {"Hf–N, parting": 4.17, "Hf–O, forming": 2.09, "N–Hf, forming": 2.15}, "reaction_energy_eV": {"r²SCAN+rVV10": -2.37, "rev-vdW-DF2": -1.88, "optB88-vdW": -2.34, "HSE06-D3(BJ)": -2.49, "ωB97M-V": -2.62, "spread": "0.74 eV (31%)"}, "vibrations": "calculated and estimated", "log10_prefactor_per_second_at_250_C": 15.0, "notes_on_the_results": {"doubts": ["By r²SCAN+rVV10 at 250 °C its product mostly falls back, so its rate rests on the assumed further step, and would be higher if that is quicker.", "Its saddle wasn't followed down to the reactants and the products.", "Other bonds changed too, or an inhibitor was pushed up, and the energies include that."]}}, "other_reactions": [{"notes_on_the_results": {"doubts": ["It rises to its products, with no saddle."]}}]}}, "precursor_on_a_layer_with_one_molecule_missing": {"W(110)": {"note": "These take the layer as given, though r²SCAN+rVV10 doesn't show it to stay at 150 or 250 or 350 °C.", "cell": "1.48 nm², with 196 atoms in the slab and its layer, 2×2 k-points and a cutoff of 510 eV", "whole_molecule": {"held_by": "no bond or hydrogen bond, going by distances", "shortest_distances_Å": {"its N to an inhibitor's H": 2.6}, "height_of_its_Hf_above_the_undisturbed_layer's_highest_heavy_atom_Å": 3.1, "bader_charge_of_the_bound_molecule_e": 0.01, "binding_energy_eV": {"r²SCAN+rVV10": -0.66, "rev-vdW-DF2": -0.57, "optB88-vdW": -0.87, "spread": "0.30 eV (45%)"}, "vibrations": "estimated", "desorption": {"log10_rate_constant_per_second": {"r²SCAN+rVV10": [12.6, "at once", "at once"], "rev-vdW-DF2": ["at once", "at once", "at once"], "optB88-vdW": [10.1, 11.8, 13.0]}}}, "fastest_reaction_by_r²SCAN+rVV10_at_250_C": {"equation": "Hf(NMe₂)₄ → C₈H₂₃HfN₄* + H*, by C–H scission", "doubts": ["Its way in between the inhibitors wasn't followed all the way from the gas, and may have a higher point.", "Some of these results are doubtful; see the notes after them."], "sort": "scission of one of its C–H bonds", "lengths_at_its_top_Å": {"C–H, parting": 1.94}, "reaction_energy_eV": {"r²SCAN+rVV10": 0.34, "rev-vdW-DF2": 0.52, "optB88-vdW": 0.22, "spread": "0.30 eV (88%)"}, "vibrations": "estimated", "log10_prefactor_per_second_at_250_C": 8.5, "notes_on_the_results": {"doubts": ["Its saddle wasn't followed down to the reactants and the products.", "Its product has a HfC₈H₂₃N₄ with no bond to the face or the layer. Whether that would stay wasn't calculated.", "The search met a form of the layer that lies 0.20 eV below the one that it was given, and its energies count from that."]}}, "notes_on_the_results": {"doubts": ["The search met a form of the layer that lies 0.20 eV below the one that it was given, and its energies count from that."]}}, "bare HfO₂": "The cell holds one molecule, so this is the clean surface."}, "comparison": {"about": "These are calculated steps on ideal slabs, and no forecast of whether or where a film grows, even where the methods agree. A rule that we built on such steps called 22 of 50 published cases of selective deposition rightly (44%), where always saying “no selectivity” gets 25. What follows comes from the same states as the rates above. The precursor's uptake is how often an empty site gains it for at least a second. Where the bound molecule stays that long, every collision is assumed to count, less any that a calculated saddle before that state turns back. Otherwise it's the collisions times the chance of its likeliest reaction that leaves its central atom there. It has a range where a product can fall back or carry that atom off, or where the whole molecule, if it ignored its neighbours, would fill most sites but leaves within a second, as the further step that uses that state up takes a second or no time. Where r²SCAN+rVV10 has a by-product leave within that second, its calculated exit is the further step, and gives no range. By our own criterion the inhibitor stays where a lone molecule takes the layer's form within 100 s at 100 Pa, and then can't return to the gas within a second. A form that loses an H to a metal, or an acidic one to a bare metallic nitride's N or a metal's adsorbed O (whose hop to the metal is assumed), stays instead unless it's over 0.2 eV uphill in free energy, with that H adsorbed or gone as H₂ at 0.1 Pa, and always where we lack the H's energy. The layer is then taken to be complete, unless heat removes one of its molecules, or takes one over the top of a scission on a metal (other than a β hydrogen's), within a second, which may only thin it, and the precursor then has no rate. Nor has it where a form that wouldn't last crosses such a top, or loses one of two fragments other than H, sooner than it returns to the gas. Otherwise, where no form stays the surface is taken to be clean, though a few molecules may still break there, and where only another form does, whose layer wasn't calculated, the precursor has no rate. A layer is full by our own cut-off on what a further molecule gains, and a missing molecule's site is as it was before the inhibitor came. Further bonds, cross-links and reactions of a molecule's leftover ligands are left out, and only a few sorts of loss were searched. A form that has given off a by-product is assumed not to return, though on a hydroxylated oxide it might, by taking a neighbouring OH's proton.", "the_inhibitor's_fate": {"W(110)": {"r²SCAN+rVV10": ["thins or decomposes", "thins or decomposes", "thins or decomposes"], "rev-vdW-DF2": ["thins or decomposes", "thins or decomposes", "thins or decomposes"], "optB88-vdW": ["thins or decomposes", "thins or decomposes", "thins or decomposes"]}, "bare HfO₂": {"r²SCAN+rVV10": ["stays", "stays", "doesn't stay"], "rev-vdW-DF2": ["stays", "doesn't stay", "doesn't stay"], "optB88-vdW": ["stays", "stays", "doesn't stay"], "HSE06-D3(BJ)": ["stays", "stays", "stays"], "ωB97M-V": ["stays", "stays", "doesn't stay"]}}, "log10_of_the_precursor's_uptake_on_W(110)_over_that_on_bare HfO₂": {"without the inhibitor": {"r²SCAN+rVV10": [0.0, 0.0, 0.0], "rev-vdW-DF2": [0.0, 0.0, 0.0], "optB88-vdW": [0.0, 0.0, 0.0], "spread": [0.0, 0.0, 0.0]}}, "at_250_C": {"without the inhibitor": "By r²SCAN+rVV10, on W(110) the precursor binds by 4.0 eV and stays, and is assumed to be taken up at every collision, which is an upper limit, as any barrier on its way in is left out. On bare HfO₂ the precursor binds by 3.9 eV and stays, and is assumed to be taken up at every collision, which is an upper limit, as any barrier on its way in is left out. On bare HfO₂ its bound state already has a bond far longer than in the gas, and so is partly reacted. Its calculated uptake is within tenfold on the two by all 3 methods. It's over 1 s⁻¹ on both by all 3 methods."}}, "run_times": {"about": "Measured hours of all the calculations that this pair draws on, most of which other records share. A card is a GPU.", "programs": ["dft", "dft", "PET-MAD-S 1.6.0", "dft-python", "simple-dftd3 1.7"], "r²SCAN+rVV10": {"core_hours": 1824.37}, "rev-vdW-DF2": {"core_hours": 240.98}, "optB88-vdW": {"core_hours": 260.32}, "HSE06-D3(BJ)": {"core_hours": 113.44, "card_hours": 0.01}, "ωB97M-V": {"core_hours": 413.98, "card_hours": 0.01}, "searches, and other runs": {"core_hours": 687.18, "card_hours": 0.19}}}